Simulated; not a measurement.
{"formula": "Mo3Cr", "space_group": "Fm-3m", "property": "magnetic ground state among collinear orders", "method": {"name": "r²SCAN", "program": "dft", "known_error": "On metals of V to Ni other than oxides and halides in our tests, it told rightly whether a magnet has a net moment or is an antiferromagnet in 82 of 96, made strong magnets' net moments 14% too large on average, and gave moments to 13 of 22 that have no magnetic order. Its competing phases and elements may have used any of our builds. Put on one zero, their energies agreed within 0.13 meV per atom in nine of ten, but about one magnetic run in fifty ended in another state."}, "notes": ["The moments are spins alone, and a site's is that within a sphere whose radius is about 0.4 of its atom's shortest bond.", "A label such as Mo1 counts that element's sites, in the structure's order.", "Moments that are too large can reverse the polarisation's sign, as they do in iron.", "r²SCAN puts the magnetic metals Cr, Fe and Co too low in energy beside many of their compounds, so one that has been made can seem unstable, most of all where that element is among its competing phases.", "In our tests r²SCAN made most magnetic metals' net moments too large, a few by over half. A weak moment can be several times too large, and even a large one may not be real."], "caution": "Some of these results are doubtful; see the notes after them.", "values": {"magnetic_order": "ferrimagnetic", "kind_of_order_is_decided_in_this_method": true, "net_moment_μB_per_formula_unit": 0.32, "magnetisation_T": 0.064, "site_moments_μB": {"Mo1": 0.25, "Mo2": -0.5, "Cr": 1.22}, "spin_polarisation_at_fermi_level_percent": -7, "list_of_orders": [{"order": "the ground state's order (spins opposed in all of the Cr–Mo2 pairs at 2.68 Å)", "energy_meV_per_magnetic_atom": 0}, {"order": "no moments", "energy_meV_per_magnetic_atom": 38}]}, "structure": {"cell": {"a": 6.181}, "sites": [["Mo", "4a", 0, 0, 0], ["Mo", "8c", 0.25, 0.25, 0.25], ["Cr", "4b", 0.5, 0.5, 0.5]], "relaxed_in": "r²SCAN", "starting_structure": "a calculated one from the Alexandria database"}, "ground_state": {"method": "r²SCAN", "program": "dft", "energy_above_hull_meV_per_atom": 116}, "notes_on_the_results": {"notes": ["By their coarse meshes of k-points, the list's energies can be several meV off.", "The polarisation is averaged over about 0.1 eV, and is negative since it favours the minority spin.", "This is the lowest state found from 13 collinear starts. The list's distances and energies, per Cr, are from rougher runs with fewer k-points, on the structure relaxed from parallel spins. Some spins of a parallel start turned over by themselves, so there is no relaxed parallel state to compare with."]}}